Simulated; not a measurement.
{"formula": "Sc2Pd2Al", "space_group": "Immm", "property": "relaxed structure and formation energy", "method": {"name": "r²SCAN", "program": "dft", "known_error": "On alloys and other crystals with few anions or none in our tests, it missed measured formation enthalpies by 0.05 eV per atom and volumes by 1.5% on average. Its competing phases and elements may have used any of our builds. Put on one zero, their energies agreed within 0.13 meV per atom in nine of ten, but about one magnetic run in fifty ended in another state."}, "notes": ["A learned potential took the relaxation's first steps, and DFT finished it. No distortion of lower symmetry was looked for, except any that an order of spins or orbitals brings, so the crystal may be unstable against one.", "The hull is built from a list of measured and predicted phases of these elements, in the same method. Most of those were relaxed by a learned potential and then loosely by DFT, which in a few left the potential's cell as it was.", "In our tests the cohesive energies of 22 transition metals missed by 0.4 eV per atom on average, and a compound carries its elements' errors in proportion.", "The states at the Fermi level are averaged over about 0.1 eV.", "The formation energy is relative to hcp Sc (ferromagnetic in r²SCAN, unlike the real metal; the moments lower that metal by about 40 meV per Sc atom), fcc Pd (ferromagnetic in r²SCAN, unlike the real metal; the moments lower that metal by about 10 meV per Pd atom) and fcc Al.", "Our list of phases has no other structure of this formula, so none was compared."], "structure": {"cell": {"a": 4.269, "b": 5.482, "c": 7.798}, "sites": [["Sc", "4i", 0, 0, 0.2993], ["Pd", "4g", 0, 0.261, 0], ["Al", "2b", 0, 0.5, 0.5]], "relaxed_in": "r²SCAN", "before_relaxation": {"source": "a calculated one from the Alexandria database", "space_group": "Immm", "cell": {"a": 4.27, "b": 5.513, "c": 7.877}, "sites": [["Sc", "4i", 0, 0, 0.3], ["Pd", "4g", 0, 0.2606, 0], ["Al", "2b", 0, 0.5, 0.5]]}}, "values": {"formation_energy_eV_per_atom": -0.852, "energy_above_hull_meV_per_atom": 47, "cohesive_energy_eV_per_atom": 4.82, "band_gap_eV": 0.0, "states_at_fermi_level_per_eV_per_atom": 0.61, "unenhanced_sommerfeld_coefficient_mJ_per_K2_per_mol_of_atoms": 1.43, "density_g_per_cm3": 6.0, "volume_Å3_per_atom": 18.25, "magnetic_order": "none", "dimensions_of_bonding": 3, "is_polar": false, "nearest_neighbours_Å": {"Pd–Al": 2.57, "Sc–Pd": 2.74}, "neighbours": {"Sc": "6 Pd (2 at 2.74 and 4 at 2.95 Å), 5 Sc (1 at 3.13 and 4 at 3.56 Å) and 4 Al at 3.16 Å", "Pd": "2 Al at 2.57 Å, 2 Pd at 2.62 and 2.86 Å and 6 Sc (2 at 2.74 and 4 at 2.95 Å)", "Al": "4 Pd at 2.57 Å and 8 Sc at 3.16 Å [distorted icosahedron]"}, "lowest_mixture_of_other_formulas": [{"formula": "ScPdAl", "space_group": "Pnma", "share_of_atoms": 0.6, "formation_energy_eV_per_atom": -0.893, "structure_is_by_analogy": true}, {"formula": "ScPd", "space_group": "Pm-3m", "share_of_atoms": 0.4, "formation_energy_eV_per_atom": -0.908, "structure_is_from": "the Materials Project"}], "energy_above_that_mixture_meV_per_atom": 47}, "notes_on_the_results": {"notes": ["No lower state came from starting with parallel or opposed spins."]}, "run_times": {"relaxation_and_ground_state": ["The learned potential PET-MAD, first guess at the structure, which DFT may not use (5 atoms): 13 s on 4 vCPUs (AMD EPYC).", "r²SCAN single point, 9 runs: from 6 s (5 atoms, 384 k-points, light settings) to 21 s (10 atoms, 192 k-points, spin-polarised, light settings) on 4 vCPUs (AMD EPYC), summing to 95 s.", "r²SCAN single point, 2 runs (10 atoms, 192 k-points, spin-polarised, light settings): 8 to 9 s each on 16 vCPUs (AMD EPYC).", "r²SCAN relaxation (5 atoms, 576 k-points, 6 steps): 13 s on 4 vCPUs (AMD EPYC).", "r²SCAN single point with band energies (5 atoms, 576 k-points, bands at 356 k-points): 14 s on 4 vCPUs (AMD EPYC).", "Together these used 14 vCPU-minutes."]}}